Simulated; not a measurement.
{"formula": "Zr5BBi3", "space_group": "P6_3/mcm", "property": "orbital make-up of the electronic states", "method": {"name": "r²SCAN, with Löwdin's projections of the states", "program": "our DFT code", "known_error": "In our tests on 61 crystals, our DFT code and VASP agreed within 0.05 eV on a centre and 1 point on a share nine times in ten, but another choice of orbitals often changes a share by 10 to 60% of itself, and typically moves a centre by 0.1 eV, or by 0.3 for an early metal's d and 0.7 for a metal's p."}, "notes": ["Our DFT code projects the states on free atoms' orbitals, made orthogonal by Löwdin's method, and our own script averages over energy, so counts and shares are approximate.", "A shell's centre is the mean energy of the middle 80% of its filled states, over all its element's atoms, and its marks are the means around their 10% and 90% points. Its count includes its share of the bonds, so a formally empty shell has one too.", "Energies are from the Fermi level, and states are counted down to −17 eV. A shell may have gaps between its marks, so its centre is a mean and needn't be a level. Weight in a distant band can pull a mark far out, and the centre too.", "Densities of states are of both spins, and are converged to about 5%, except beside narrow peaks and in dips. Those at the Fermi level are averaged over about 0.1 eV, so beside a steep edge they take in its tail.", "The rest of the states lies in shells that aren't named, such as most elements' outer s, or in no orbital, as between the atoms. Most metals' empty p shells aren't projected on, so their neighbours' counts and shares take in part of that weight.", "These states are calculated without spin–orbit coupling, which would split Bi 6p."], "structure": {"cell": {"a": 8.677, "c": 5.877}, "sites": [["Zr", "4d", "1/3", "2/3", 0], ["Zr", "6g", 0.2267, 0, 0.25], ["B", "2b", 0, 0, 0], ["Bi", "6g", 0.6013, 0, 0.25]], "relaxed_in": "r²SCAN", "starting_structure": "a calculated one from the Alexandria database"}, "values": {"filled_shells": {"Zr 4d": {"electrons_per_atom": 3.2, "centre_eV": -2.31, "lower_mark_eV": -6.0, "upper_mark_eV": -0.5}, "B 2p": {"electrons_per_atom": 2.5, "centre_eV": -2.56, "lower_mark_eV": -4.7, "upper_mark_eV": -1.1}, "Bi 6s": {"electrons_per_atom": 1.6, "centre_eV": -12.08, "lower_mark_eV": -12.9, "upper_mark_eV": -9.8}, "Bi 6p": {"electrons_per_atom": 3.5, "centre_eV": -3.87, "lower_mark_eV": -5.5, "upper_mark_eV": -2.1}}, "states_at_the_fermi_level_per_eV_per_atom": 0.32, "mean_states_per_eV_per_atom_in_ranges_from_the_fermi_level": {"−1.5 to 0 eV": 0.49, "−0.3 to 0 eV": 0.34, "0 to 0.3 eV": 0.49, "0 to 1.5 eV": 0.69}, "shares_at_the_fermi_level_percent": {"Zr 4d": 83, "Bi 6p": 6, "B 2p": 4, "Bi 6s": 2, "the rest": 6}, "states_at_the_fermi_level_per_eV_per_atom_of_its_element": {"Zr 4d": 0.48, "B 2p": 0.1, "Bi 6s": 0.015, "Bi 6p": 0.056}}, "ground_state": {"method": "r²SCAN", "program": "our DFT code", "energy_above_hull_meV_per_atom": 0, "magnetic_order": "none"}, "notes_on_the_results": {"notes": ["Within 1.5 eV of the Fermi level the density of states, per eV and atom and averaged over about 0.1 eV, is highest (1.04) at +1.45 eV. Within 1.5 eV of the Fermi level it is lowest (0.29) at −0.05 eV."]}, "run_times": {"this_property": ["Our DFT code, r²SCAN single point with density of states (18 atoms, 150 k-points, 891-point k-mesh for the density of states): 34 s on 16 vCPUs (AMD EPYC)."]}}